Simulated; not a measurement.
{"formula": "MnGaSi", "space_group": "I4/mmm", "property": "optical response and colour of a metal", "method": {"name": "r²SCAN", "program": "dft", "known_error": "In our tests on 21 metals, its reflectance near 633 nm missed the measured one by 4 percentage points in the median, but by 19 to 28 in copper, TiN and AuAl₂, and in an earlier test by 38 in VN."}, "notes": ["The spectrum is that of independent particles, without local fields or spin–orbit coupling. The free electrons' damping isn't calculated, but taken as 0.1 eV. The transitions between bands are smeared by 0.1 eV, and their lifetimes, which would smooth peaks and dips, are left out.", "A reflectance is a flat surface's at normal incidence, and the colour is that of its mirror reflection in daylight. They and ε are means over polarisations. The film is free-standing and has that mean ε, and the sunlight is AM1.5G. The sphere is far smaller than the wavelength, and a value for a range is a mean over photon energy.", "The lowest plasmon is taken as the first energy at which ε₁ rises through zero with an ε₂ under 2, or under 5 if that zero is sharp. The strongest peak of energy loss can lie far higher. Over 8 eV ε₁ often grazes zero, so the plasmon can be many eV wide, and another zero could have counted. Its energy hasn't been tested against measurement."], "values": {"unscreened_plasma_energy_of_free_electrons_eV": 3.18, "least_unscreened_plasma_energy_over_polarisations_eV": 1.42, "polarisation_of_plasmon_and_onset": "across c", "lowest_plasmon_eV": 20.02, "interband_onset_eV": null, "reflectance_percent": {"450 nm": 43, "550 nm": 42, "633 nm": 37, "650 nm": 37}, "permittivity_at_633_nm": {"ε1": 14, "ε2": 7.3}, "interband_ε2": {"0.5 eV": 17, "0.75 eV": 15, "1 eV": 16, "1.25 eV": 10, "1.5 eV": 6.8, "2 eV": 7.1, "3 eV": 15, "5 eV": 21}, "colour_CIELAB": {"L*": 70, "a*": -4, "b*": -2, "C*": 5}, "sunlight_absorbed_by_an_opaque_piece_percent": 58, "daylight_through_a_10_nm_film_percent": 33, "width_of_hyperbolic_range_eV": 0.0, "absorption_of_a_small_sphere_in_water_um2_per_um3": {"400 to 700 nm": 6.4, "700 to 1350 nm": 6.2}, "mean_interband_ε2_from_800_to_2500_nm": 13}, "structure": {"cell": {"a": 2.94, "c": 18.331}, "sites": [["Mn", "4e", 0, 0, 0.1537], ["Ga", "4e", 0, 0, 0.4311], ["Si", "4e", 0, 0, 0.2884]], "relaxed_in": "r²SCAN", "starting_structure": "a calculated one from the Alexandria database"}, "ground_state": {"method": "r²SCAN", "program": "dft", "energy_above_hull_meV_per_atom": 122, "magnetic_order": "none"}, "notes_on_the_results": {"notes": ["The free electrons' plasma energy is 3.18 eV (3.8 across c and 1.4 along c). The plasmon is given for light polarised across c, where the crystal conducts best. That polarisation's ε₁ first rises through zero at 0.96 eV, but with an ε₂ of 9.6 that is too damped to count as a plasmon. The lowest zero that is sharp, or has little loss, is the plasmon at 20.02 eV.", "Up to 8 eV, the mean ε₂ of the transitions between bands has local peaks of 17 at 3.4 eV and 21 at 5.0 eV. For light polarised across c, the ε₂ of the transitions between bands is already over 1 at 0.3 eV, the lowest energy that is looked at, so no onset is given. A clear window, in which it stays under 1 just above the plasmon, is looked for only where the plasmon lies under 5 eV.", "Between 0.5 and 5 eV, a small sphere of it in water absorbs with its most prominent peak at 1.28 eV, where its cross-section for each volume is 8.3 μm² per μm³ and ε is 4.7 + 8.0i for the polarisation that absorbs most. By 5 eV that cross-section has risen further, to 25. The sphere's plasmon needs ε₁ near −3.5 and a small ε₂.", "From 5.19 eV to 5.92 eV, ε₁ is negative for one polarisation and positive for another, and that is the widest of several such stretches. But to count as hyperbolic it has to be larger in size than ε₂ in both, and no such range is 0.05 eV wide. Within that stretch it comes nearest at 5.60 eV, where ε is −5.0 + 17i across c and 3.6 + 15i along c."]}, "run_times": {"this_property": ["r²SCAN single point with independent-particle optics (6 atoms, 1,125 k-points, 36 empty bands): 3.0 min on 4 vCPUs (AMD EPYC)."]}}